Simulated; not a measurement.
{"material": "amorphous SiO₂/largely crystalline HfO₂ with an oxide layer of 75% Tb and 25% Ca", "family": "dipole layers between amorphous silica and largely crystalline hafnia", "design": {"dopant": "Tb", "codopant": "Ca", "share": 25}, "added_cations_1e14_per_cm2": {"Ca": 1.81, "Tb": 5.44}, "method": "Learned potentials made this structure. NEP89 quenched the two films, and PET-MAD relaxed them, and then, with every mass set to 25 u, melted the middle of the stack at 5000 K, held it at 3200 K for 4.5 ps, cooled it to 1400 K in 9 ps and then to 100 K, and relaxed it. r²SCAN in our DFT code at 500 eV (PAW, Γ point, dipole correction) then relaxed it for up to 12 steps, towards 0.12 eV/Å. Atoms tagged 0 stayed where the potentials put them, and those tagged 2 moved as one body. The undoped stacks' and crystalline oxides' values were calculated beforehand in our DFT code, with the same PAW files. A threshold shift is the vacuum step of a blank, which is the same stack with a layer of HfO₂, less this stack's. The learned potential is poor for open 4f shells, so it melted Y in place of Tb, and only the DFT relaxation tells the two apart. There Tb is trivalent, with its 4f electrons held in the core, so their levels are left out of the gap.", "check_against_measurements": "This method missed its check: for six elements, differences between mean shifts were 0.32 V off, where 0.25 was allowed and predicting no change gives 0.44. That supports a large change's direction, and not its size. The other quantities are unchecked. No measured shift was compared for Ca. No measured shift was compared for Tb.", "limits": "There is no silicon channel, gate metal or fixed charge, and the layer was put at the interface by hand. The potentials have no explicit long-range electrostatics. PET-MAD's energies favour large dipoles more than r²SCAN's do, so it probably exaggerates differences between layers. The slab's free faces can set its gap. The melt's height is fixed by an assumed volume for each oxide, which the added thickness mostly repeats.", "note": "This is one small glass. Its step scatters from glass to glass by 0.6 to 1.2 V, depending on the layer, so only the mean of many is a prediction. A state's shares are as our DFT code divides it among the atoms, and another division would give other shares.", "caution": "Some of these results are doubtful; see the notes after them.", "zero_of_the_shifts": "The blank only adds HfO₂ to HfO₂, which should shift nothing, yet its vacuum step lies 0.26 ± 0.05 V from that of the stack with no layer, for an unknown cause. So the zero of these shifts is unsure by about that much, and those from the blank were mostly more negative than the measured ones.", "threshold_shift_of_all_cells_V": {"mean": -0.544, "standard_error": 0.074, "cells": 127, "mean_from_the_stack_with_no_layer": -0.282}, "r2SCAN": {"vacuum_step_hafnia_less_silica_eV": -1.796, "slab_gap_eV": 4.085, "highest_filled_state_shares": {"O": 0.94, "Si": 0.0, "Hf": 0.03, "Tb": 0.02, "Ca": 0.0}, "lowest_empty_state_shares": {"O": 0.39, "Si": 0.0, "Hf": 0.61, "Tb": 0.0, "Ca": 0.0}, "threshold_shift_V": 1.049, "largest_force_left_eV_per_angstrom": 0.113, "dopants": {"Ca": {"effective_coordination_number": 4.99, "oxygen_bond_angstrom": 2.389, "share_of_its_oxygens_on_Si": 0.5, "share_of_its_oxygens_on_Hf": 0.4}, "Tb": {"effective_coordination_number": 5.25, "oxygen_bond_angstrom": 2.269, "share_of_its_oxygens_on_Si": 0.38, "share_of_its_oxygens_on_Hf": 0.62}}, "Si_O_Si_bridges": 42, "oxygens_on_one_Si": 12, "O_O_bonds": 0}, "structure_from_the_learned_potentials": {"cell_angstrom": [10.5, 10.5, 29.0], "elements": "O Si Si O Si Si O O O O O O O O Si Si O Si O O Si O Si O O O O O O O O O Si Si Si Si O Si O O O O O O O O O Si Si Si O O Si O Si Si Si O O Si O Si O O O O O O O O Si O O O O Hf O Hf Hf O O Hf O O Hf O O O O O O O O O Hf O O O O Hf Hf O Hf Hf Hf O O Hf O Hf O O Hf Hf Hf O Hf O Hf Hf O Hf O O O O O O O O O O O O Hf O O Hf O O Hf Hf O O O O Tb O Tb O Tb O O O Tb O Ca Tb O O O Ca Tb", "tags": "0011110101001001111010101000011110000011100111111000010001011110000010012121122121112112222211121212122112222122222112121111111221211112222112121111111111111111111", "positions_angstrom": [[3.792, 8.636, 7.66], [7.759, 6.128, 5.927], [9.03, 0.988, 9.257], [5.072, 10.135, 11.916], [10.442, 8.776, 8.922], [1.31, 9.024, 11.842], [2.529, 9.743, 5.731], [3.941, 5.028, 9.806], [0.84, 8.974, 7.534], [9.704, 7.33, 8.994], [9.82, 1.981, 8.062], [0.315, 0.647, 6.042], [0.799, 8.928, 10.289], [5.934, 2.507, 5.636], [5.158, 8.145, 8.401], [2.471, 4.842, 16.721], [8.352, 3.134, 11.657], [3.152, 1.235, 9.08], [4.525, 3.63, 11.902], [5.305, 6.587, 8.019], [1.107, 0.985, 13.629], [7.894, 6.068, 7.538], [5.625, 4.628, 12.716], [7.062, 10.428, 5.591], [6.442, 3.218, 9.712], [6.581, 5.103, 5.479], [7.075, 1.338, 7.788], [5.059, 8.904, 5.353], [7.426, 7.683, 5.518], [4.945, 8.431, 9.966], [2.945, 8.566, 11.813], [7.403, 0.97, 9.983], [7.553, 4.095, 10.609], [0.003, 4.905, 6.066], [1.467, 10.311, 6.815], [2.9, 5.617, 5.86], [6.392, 8.9, 7.658], [5.436, 4.038, 5.944], [10.321, 5.068, 14.333], [5.24, 5.96, 13.539], [9.869, 1.344, 10.607], [0.161, 3.307, 5.912], [8.515, 2.015, 5.74], [6.675, 5.082, 11.519], [1.434, 0.096, 12.323], [2.32, 1.841, 14.275], [2.921, 2.589, 9.937], [9.273, 1.831, 12.048], [6.199, 1.735, 9.048], [7.073, 1.446, 6.17], [10.377, 5.223, 7.664], [4.625, 1.343, 8.368], [3.629, 8.592, 6.024], [8.624, 4.91, 9.711], [6.535, 8.962, 6.019], [9.963, 1.967, 6.442], [4.356, 5.309, 8.284], [2.078, 4.394, 11.745], [9.2, 5.596, 5.344], [3.294, 3.925, 10.838], [3.185, 10.463, 10.053], [4.056, 9.432, 10.92], [9.312, 9.954, 8.833], [1.372, 5.433, 5.392], [4.016, 4.548, 5.273], [2.956, 5.472, 7.485], [5.168, 4.098, 7.559], [2.117, 0.875, 7.889], [0.064, 2.17, 13.062], [3.246, 7.139, 5.452], [9.157, 5.873, 8.517], [8.346, 0.802, 12.845], [4.279, 7.451, 23.727], [1.03, 4.092, 16.5], [0.781, 10.265, 23.682], [5.867, 10.427, 19.677], [4.205, 9.134, 19.984], [0.781, 3.645, 22.192], [4.281, 8.897, 22.205], [2.405, 6.306, 17.505], [6.033, 5.06, 21.711], [2.615, 5.287, 19.657], [7.672, 6.506, 19.77], [7.56, 1.618, 16.316], [4.28, 3.644, 22.195], [0.818, 1.119, 19.955], [7.793, 8.99, 15.856], [6.033, 10.31, 21.721], [0.78, 5.01, 23.667], [7.778, 10.264, 23.682], [7.783, 5.011, 23.668], [2.531, 5.059, 21.712], [0.918, 3.833, 20.033], [6.444, 1.624, 18.847], [2.451, 10.418, 19.569], [7.778, 2.207, 23.723], [4.224, 6.422, 19.601], [7.778, 7.451, 23.726], [6.187, 3.479, 13.725], [6.03, 6.306, 23.297], [9.816, 5.25, 16.186], [4.278, 2.205, 23.726], [0.781, 8.898, 22.208], [0.651, 2.557, 18.523], [7.801, 2.924, 17.779], [2.531, 2.53, 21.91], [9.531, 7.784, 21.916], [7.78, 8.898, 22.206], [9.529, 10.31, 21.726], [5.994, 5.338, 19.439], [6.03, 7.784, 21.914], [2.53, 10.311, 21.723], [9.53, 6.305, 23.298], [9.529, 1.063, 23.306], [2.53, 6.306, 23.297], [0.789, 9.082, 20.058], [9.356, 5.358, 19.621], [0.78, 2.207, 23.722], [9.659, 10.376, 19.608], [6.03, 1.059, 23.304], [2.271, 9.182, 17.883], [0.691, 7.763, 18.045], [9.431, 6.514, 17.914], [4.685, 1.258, 16.748], [2.967, 3.961, 18.027], [5.996, 6.563, 17.65], [7.768, 3.948, 19.906], [9.529, 2.532, 21.912], [4.284, 10.263, 23.679], [5.876, 3.91, 17.872], [4.281, 5.01, 23.668], [4.334, 3.884, 20.088], [0.22, 7.341, 16.047], [3.315, 4.758, 15.39], [6.422, 0.053, 16.152], [9.531, 5.059, 21.71], [6.028, 2.531, 21.911], [7.779, 3.646, 22.193], [2.531, 7.785, 21.915], [2.274, 1.406, 17.908], [4.466, 2.462, 18.367], [2.53, 1.061, 23.305], [7.777, 9.49, 19.973], [0.78, 7.451, 23.726], [9.649, 3.987, 18.088], [4.095, 8.932, 15.788], [6.258, 1.38, 12.802], [0.834, 6.381, 19.597], [2.866, 0.238, 16.038], [5.777, 0.064, 14.344], [7.732, 7.984, 17.973], [0.668, 0.029, 14.89], [4.124, 1.115, 19.794], [7.997, 4.465, 16.275], [9.828, 8.807, 14.758], [9.733, 9.178, 18.009], [5.832, 4.848, 15.622], [4.242, 7.92, 17.799], [0.363, 8.299, 12.897], [9.357, 1.541, 18.467], [5.969, 9.426, 17.922], [4.848, 8.384, 13.726], [1.6, 4.049, 13.798]]}, "structure_after_r2SCAN": {"cell_angstrom": [10.5, 10.5, 29.0], "elements": "O Si Si O Si Si O O O O O O O O Si Si O Si O O Si O Si O O O O O O O O O Si Si Si Si O Si O O O O O O O O O Si Si Si O O Si O Si Si Si O O Si O Si O O O O O O O O Si O O O O Hf O Hf Hf O O Hf O O Hf O O O O O O O O O Hf O O O O Hf Hf O Hf Hf Hf O O Hf O Hf O O Hf Hf Hf O Hf O Hf Hf O Hf O O O O O O O O O O O O Hf O O Hf O O Hf Hf O O O O Tb O Tb O Tb O O O Tb O Ca Tb O O O Ca Tb", "tags": "0011110101001001111010101000011110000011100111111000010001011110000010012121122121112112222211121212122112222122222112121111111221211112222112121111111111111111111", "positions_angstrom": [[3.792, 8.636, 7.66], [7.759, 6.128, 5.927], [9.022, 0.979, 9.229], [5.067, 10.216, 11.805], [10.43, 8.768, 8.9], [1.327, 8.988, 11.784], [2.529, 9.743, 5.731], [3.949, 5.057, 9.802], [0.84, 8.974, 7.534], [9.682, 7.331, 8.993], [9.82, 1.981, 8.062], [0.315, 0.647, 6.042], [0.806, 8.909, 10.246], [5.934, 2.507, 5.636], [5.158, 8.145, 8.401], [2.452, 4.733, 16.517], [8.327, 3.084, 11.636], [3.149, 1.242, 9.063], [4.407, 3.692, 11.904], [5.305, 6.587, 8.019], [1.093, 0.945, 13.551], [7.894, 6.068, 7.538], [5.59, 4.612, 12.658], [7.062, 10.428, 5.591], [6.417, 3.193, 9.714], [6.581, 5.103, 5.479], [7.075, 1.338, 7.788], [5.059, 8.904, 5.353], [7.426, 7.683, 5.518], [4.949, 8.426, 9.962], [2.967, 8.565, 11.77], [7.4, 0.952, 9.978], [7.547, 4.067, 10.589], [0.003, 4.905, 6.066], [1.467, 10.311, 6.815], [2.9, 5.617, 5.86], [6.392, 8.9, 7.658], [5.436, 4.038, 5.944], [10.274, 4.974, 14.146], [5.267, 5.958, 13.485], [9.886, 1.344, 10.556], [0.161, 3.307, 5.912], [8.515, 2.015, 5.74], [6.652, 5.055, 11.475], [1.415, 0.062, 12.248], [2.333, 1.768, 14.173], [2.922, 2.602, 9.897], [9.291, 1.801, 11.997], [6.188, 1.714, 9.048], [7.073, 1.446, 6.17], [10.377, 5.223, 7.664], [4.625, 1.343, 8.368], [3.629, 8.592, 6.024], [8.619, 4.887, 9.696], [6.535, 8.962, 6.019], [9.963, 1.967, 6.442], [4.356, 5.309, 8.284], [1.954, 4.441, 11.569], [9.2, 5.596, 5.344], [3.237, 3.956, 10.777], [3.147, 10.454, 10.009], [4.048, 9.455, 10.869], [9.298, 9.942, 8.81], [1.372, 5.433, 5.392], [4.016, 4.548, 5.273], [2.956, 5.472, 7.485], [5.168, 4.098, 7.559], [2.117, 0.875, 7.889], [0.083, 2.153, 12.993], [3.246, 7.139, 5.452], [9.157, 5.873, 8.517], [8.416, 0.725, 12.786], [4.249, 7.243, 23.5], [1.018, 3.982, 16.297], [0.751, 10.057, 23.455], [5.834, 10.252, 19.461], [4.169, 8.948, 19.752], [0.751, 3.437, 21.965], [4.251, 8.689, 21.978], [2.363, 6.176, 17.329], [6.003, 4.852, 21.483], [2.591, 5.112, 19.44], [7.644, 6.296, 19.571], [7.58, 1.467, 16.085], [4.25, 3.436, 21.967], [0.78, 0.933, 19.733], [7.731, 8.802, 15.686], [6.003, 10.102, 21.493], [0.75, 4.803, 23.44], [7.748, 10.056, 23.454], [7.753, 4.804, 23.44], [2.501, 4.851, 21.484], [0.902, 3.637, 19.806], [6.425, 1.428, 18.61], [2.426, 10.257, 19.356], [7.748, 1.999, 23.496], [4.2, 6.229, 19.42], [7.748, 7.244, 23.498], [6.153, 3.444, 13.638], [6.0, 6.099, 23.07], [9.786, 5.121, 15.988], [4.249, 1.997, 23.498], [0.751, 8.691, 21.98], [0.611, 2.371, 18.311], [7.78, 2.759, 17.554], [2.501, 2.322, 21.683], [9.501, 7.576, 21.688], [7.75, 8.69, 21.979], [9.499, 10.103, 21.498], [5.964, 5.145, 19.237], [6.0, 7.576, 21.687], [2.5, 10.103, 21.496], [9.5, 6.098, 23.07], [9.499, 0.855, 23.079], [2.5, 6.098, 23.07], [0.753, 8.894, 19.827], [9.336, 5.164, 19.409], [0.75, 1.999, 23.494], [9.62, 10.198, 19.38], [6.0, 0.852, 23.077], [2.236, 9.046, 17.668], [0.668, 7.605, 17.87], [9.425, 6.359, 17.742], [4.68, 1.094, 16.547], [3.005, 3.84, 17.779], [5.956, 6.374, 17.458], [7.747, 3.742, 19.695], [9.5, 2.324, 21.684], [4.254, 10.055, 23.452], [5.86, 3.729, 17.672], [4.252, 4.802, 23.44], [4.301, 3.682, 19.872], [0.188, 7.211, 15.876], [3.281, 4.709, 15.176], [6.422, -0.093, 15.995], [9.501, 4.851, 21.482], [5.999, 2.323, 21.684], [7.749, 3.438, 21.965], [2.501, 7.577, 21.688], [2.284, 1.28, 17.73], [4.437, 2.29, 18.159], [2.5, 0.854, 23.078], [7.75, 9.288, 19.745], [0.75, 7.243, 23.499], [9.633, 3.81, 17.87], [4.094, 8.786, 15.598], [6.33, 1.346, 12.717], [0.808, 6.196, 19.414], [2.854, 0.083, 15.847], [5.823, -0.069, 14.19], [7.698, 7.807, 17.786], [0.637, -0.02, 14.794], [4.107, 0.931, 19.588], [7.966, 4.346, 16.108], [9.792, 8.737, 14.639], [9.708, 9.036, 17.771], [5.808, 4.798, 15.524], [4.206, 7.764, 17.609], [0.416, 8.224, 12.835], [9.318, 1.37, 18.267], [5.929, 9.247, 17.724], [4.922, 8.307, 13.58], [1.595, 3.996, 13.629]]}, "notes_on_the_results": {"known_limit": "Where our DFT code holds a lanthanide's 4f shell in the core, it uses pslibrary's PAW files with an added f projector. That projector was set by agreement with VASP, so a repeat in VASP isn't wholly independent. "}, "run_times": ["melt and quench of 2 cells with the learned potential PET-MAD, 64 runs (163 atoms): 2,043 to 5,479 s each on 4 vCPUs (AMD EPYC, Intel Xeon).", "r²SCAN relaxation in our DFT code, 127 runs (163 atoms): 131 to 1,026 s each on 16 vCPUs (AMD EPYC, Intel Xeon).", "HSE06 single point in our DFT code, 4 runs (163 atoms): 568 to 912 s each on 16 vCPUs (AMD EPYC, Intel Xeon)."]}